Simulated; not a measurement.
{"formula": "C10H12La2O16", "space_group": "P2_1/c", "property": "point defect", "of": {"defect": "H vacancy", "site": ["H", "4e", 0.2951, 0.7168, 0.0109]}, "method": {"name": "HSE06 supercell at one k-point, with the atoms held where r²SCAN+rVV10 left them after a search in PBEsol, and corrected for its size", "program": "VASP 6.6.1, with our DFT code for the band gap and the permittivities, and pydefect 0.10.1 for the correction"}, "notes": ["Only the nearest neighbours are listed, so longer bonds may be left out.", "The remaining notes are on the crystal's structure and ground state.", "The gap in r²SCAN+rVV10 is typically 20 to 30% too narrow, by our tests."], "caution": "Some of these results are doubtful; see the notes after them.", "structure": {"cell": {"a": 6.924, "b": 17.333, "c": 6.827, "beta": 104.97}, "sites": [["La", "4e", 0.2351, 0.0817, 0.4212], ["H", "4e", -0.0012, 0.1904, 0.8073], ["H", "4e", 0.0622, 0.6998, 0.4581], ["H", "4e", 0.2951, 0.7168, 0.0109], ["H", "4e", 0.3613, 0.0982, 0.9194], ["H", "4e", 0.332, 0.6794, 0.2581], ["H", "4e", 0.4795, 0.5499, 0.6558], ["C", "4e", 0.0237, 0.2258, 0.9455], ["C", "4e", 0.0963, 0.5221, 0.4962], ["C", "4e", 0.2449, 0.2232, 0.0528], ["C", "4e", 0.2342, 0.5966, 0.0219], ["C", "4e", 0.2334, 0.6772, 0.1048], ["O", "4e", 0.0328, 0.6964, 0.1002], ["O", "4e", 0.0703, 0.5649, 0.9361], ["O", "4e", 0.083, 0.5703, 0.3577], ["O", "4e", 0.2519, 0.506, 0.6318], ["O", "4e", 0.309, 0.1588, 0.1301], ["O", "4e", 0.3471, 0.2173, 0.555], ["O", "4e", 0.3862, 0.0731, 0.8007], ["O", "4e", 0.3986, 0.5628, 0.0399]], "relaxed_in": "r²SCAN+rVV10", "starting_structure": "a measured one from the Crystallography Open Database"}, "values": {"host_band_gap_eV": 5.54, "stable_charges": [1, 0, -1], "transition_levels": [{"charges": "+1/0", "above_valence_band_eV": 1.58, "below_conduction_band_eV": 3.96}, {"charges": "0/-1", "above_valence_band_eV": 3.72, "below_conduction_band_eV": 1.81}]}, "ground_state": {"method": "r²SCAN+rVV10", "program": "our DFT code", "energy_above_hull_meV_per_atom": 126, "magnetic_order": "none"}, "notes_on_the_results": {"notes": ["Charges from +3 to −1 were calculated, in a supercell of 240 atoms whose images lie 10.9 Å apart. There, at one mean-value k-point, away from Γ, VASP relaxed ten defect structures with PBEsol, and then, with r²SCAN+rVV10, the best at each charge that the defect held. A relaxation stops, often at its first step in the second functional, once it is predicted to gain under 4 meV more in the first or 8 meV in the second, and that gain is counted. One that runs out of steps may have up to 50 meV left. The size correction (after Kumagai and Oba) uses a static permittivity of 5.5 to 6.7 by axis. Of two sites it is on the one that is lowest at a charge of +1, by 2.73 eV in PBEsol. Its other charges were started only there, and on another site its levels may differ. Of the six sites that H has, only three were calculated.", "VASP then ran HSE06 on three of the defect's structures and on the perfect cell, with the atoms held. Those are the states that were stable in r²SCAN or might become so, and the hybrid hasn't tested any other charge. The valence-band top is the perfect cell's highest level, moved by r²SCAN's step from its k-point to the true top, and the gap of 5.5 eV is HSE06's by our DFT code.", "As the Fermi level rises through the gap, the defect's charge goes from +1 to 0, then −1. (+1/0) lies 1.58 eV above the valence-band top and 3.96 eV below the conduction-band bottom. (0/−1) lies 3.72 eV above the valence-band top and 1.81 eV below the conduction-band bottom.", "Counting from the valence-band top, the study from r²SCAN+rVV10's energies, in the same gap, has (+1/0) at 1.49 eV; (0/−1) at 3.70 eV.", "At a charge of +1, its nearest C (at first 1.10 Å away) moves about 0.25 Å outwards. At a charge of 0, with one unpaired electron and 59% of the atoms' spin on one C, one H atom nearby moves 1.1 Å, to lie between two empty sites, and then has 1 C at 1.08 Å. At a charge of −1, its nearest C (at first 1.10 Å away) moves by under 0.05 Å on average.", "At a charge of +1, HSE06 leaves a force of 0.8 eV/Å, net of any in the perfect cell, on an atom, so that state might gain up to some tenths of an eV by relaxing.", "It didn't settle on every site, so a lower one may have been missed.", "HSE06 often makes so wide a gap too narrow, by a few tenths of an eV or, in the widest, by over 2 eV, so levels may lie further from one edge or both than is given, and one just inside the true gap may be missed."], "on_the_method": {"known_error": "This sort of defect wasn't checked systematically, but donors' levels deeper than 0.1 eV were 0.3 eV from measured ones on average, and anion vacancies' 0.5 eV."}}, "run_times": {"this_property": ["Our DFT code, r²SCAN single point, 2 runs (80 atoms): 10 s (12 k-points) and 21 s (60 k-points) on 16 vCPUs (AMD EPYC).", "Our DFT code, r²SCAN single point with band energies, 3 runs (80 atoms): from 16 s (12 k-points, bands at 12 k-points) to 27 s (12 k-points, bands at 42 k-points) on 16 vCPUs (AMD EPYC), summing to 61 s.", "Our DFT code, HSE06 single point with band energies (80 atoms, 10 k-points, bands at 1 k-point): 4.2 min on 32 vCPUs (AMD EPYC).", "Our DFT code, r²SCAN DFPT Γ-point phonons, permittivity and Born charges with their ground state (80 atoms, 12 k-points, further k-points of its own for the field's response): 5.2 min on 16 vCPUs (AMD EPYC).", "pydefect, finite-size charge corrections, 10 runs: 3 to 5 s each on 4 vCPUs, summing to 41 s.", "Its runs, timed or not, include those on the perfect crystal, and the semilocal search for the defect's structures."]}}